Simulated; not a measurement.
{"formula": "Ru3Ir7", "space_group": "C2/m", "property": "Bader charges", "method": {"name": "r²SCAN, with Bader's analysis of the density", "program": "our DFT code", "known_error": "In our tests on over 100 crystals, our DFT code's and VASP's mean charges of an element differed by 0.01 e in the median, and by about 0.3 e at most, in perchlorates, where our DFT code's match a calculation with all the electrons."}, "notes": ["Sites are numbered by element in the order of the structure's list, and are given only where an element's atoms differ by 0.05 e or more.", "A Bader charge is not an oxidation state: in a salt it's usually smaller, and in an alloy it also counts how the atoms share the space.", "Our own script averages the atoms' charges, and gives any maximum of the density on a bond between two like atoms of a non-metal or metalloid to those atoms.", "Electrons between the atoms, as in an electride, count as an atom's unless the density has a maximum there.", "The values leave out spin–orbit coupling."], "structure": {"cell": {"a": 13.795, "b": 3.822, "c": 5.408, "beta": 101.27}, "sites": [["Ru", "2a", 0, 0, 0], ["Ru", "4i", 0.2019, 0, 0.5986], ["Ir", "2c", 0, 0, 0.5], ["Ir", "4i", 0.2002, 0, 0.1019], ["Ir", "4i", 0.3993, 0, 0.6999], ["Ir", "4i", 0.4007, 0, 0.2004]], "relaxed_in": "r²SCAN", "starting_structure": "a calculated one from the Alexandria database"}, "values": {"mean_charges_e": {"Ru": 0.33, "Ir": -0.14}, "charges_of_unlike_sites_e": {"Ru1": 0.37, "Ru2": 0.31}, "mean_basin_volumes_Å3": {"Ru": 12.6, "Ir": 14.6}}, "ground_state": {"method": "r²SCAN", "program": "our DFT code", "energy_above_hull_meV_per_atom": 5, "magnetic_order": "none"}, "run_times": {"this_property": ["Our DFT code, r²SCAN single point with Bader charges (10 atoms, 756 k-points): 23 s on 16 vCPUs (AMD EPYC)."]}}